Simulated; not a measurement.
{"formula": "LaRhSb", "space_group": "Pnma", "property": "Bader charges", "method": {"name": "r²SCAN, with Bader's analysis of the density", "program": "our DFT code", "known_error": "In our tests on over 100 crystals, our DFT code's and VASP's mean charges of an element differed by 0.01 e in the median, and by about 0.3 e at most, in perchlorates, where our DFT code's match a calculation with all the electrons."}, "notes": ["A Bader charge is not an oxidation state: in a salt it's usually smaller, and in an alloy it also counts how the atoms share the space.", "Our own script averages the atoms' charges, and gives any maximum of the density on a bond between two like atoms of a non-metal or metalloid to those atoms.", "Electrons between the atoms, as in an electride, count as an atom's unless the density has a maximum there.", "The values leave out spin–orbit coupling."], "caution": "The crystal's structure or ground state is in some doubt; see the notes after the results.", "values": {"mean_charges_e": {"La": 1.48, "Rh": -0.97, "Sb": -0.51}, "mean_basin_volumes_Å3": {"La": 22.0, "Rh": 22.8, "Sb": 25.7}}, "structure": {"cell": {"a": 7.614, "b": 4.686, "c": 7.905}, "sites": [["La", "4c", 0.0177, 0.25, 0.1972], ["Rh", "4c", 0.3066, 0.25, 0.9142], ["Sb", "4c", 0.1842, 0.25, 0.5889]], "relaxed_in": "r²SCAN", "starting_structure": "a calculated one from the Materials Project"}, "ground_state": {"method": "r²SCAN", "program": "our DFT code", "energy_above_hull_meV_per_atom": 0, "magnetic_order": "none"}, "notes_on_the_results": {"notes": ["The remaining notes are on the crystal's structure and ground state.", "Learned potentials relaxed some other structures of this formula and put them higher, and DFT didn't calculate them, so one may still be lower."]}, "run_times": {"this_property": ["Our DFT code, r²SCAN single point with Bader charges (12 atoms, 320 k-points): 17 s on 16 vCPUs (AMD EPYC)."]}}